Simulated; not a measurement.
{"formula": "Cu3N", "space_group": "Pm-3m", "property": "lattice thermal conductivity", "of": {"temperature_K": 300}, "method": {"name": "the phonons' Boltzmann equation with three-phonon, four-phonon and isotope scattering, and wave-like tunnelling between branches, on forces from r²SCAN", "program": "The DFT code, phono3py 4.13 and FourPhonon 1.3, with our own scripts for the force constants", "known_error": "In our test of r²SCAN near 300 K on 44 crystals that are bonded in three dimensions, it lay typically 13% above single crystals' measured values and 50% above polycrystals', and one in ten was off by a factor of 2."}, "notes": ["The conductivity is a mean over directions, for the perfect lattice as it is at 0 K, whether or not that survives to this temperature.", "The force constants were fitted to the forces in 72 randomly displaced supercells, without the long-range forces of Born charges, for which the crystal's gap in r²SCAN is too narrow.", "The strongest bonds set the cubic forces' share, which says little of a loosely held atom.", "The carriers' medians are weighted by the heat that each mode carries, and that of the free path needn't be the product of the other two. These medians follow whichever modes still carry the heat, so more scattering can raise them.", "Branches are counted from the lowest at each wavevector.", "The phonons' mesh has 3,375 wavevectors, and a listed mode's share of the heat is that of all its equivalent wavevectors together. The modes nearest Γ also stand for the longer waves that the mesh misses, so their shares, and those of the lowest frequencies, depend on the mesh. The four-phonon rates are sampled at random, so the lifetime and share of a mode that is scattered mostly that way can be far off.", "Tunnelling between branches is in the conductivity, and is left out of the shares of the heat and of the medians. Tunnelling isn't calculated again for any figure in grains, with one isotope or without four-phonon scattering.", "The grains' walls are taken to scatter every phonon.", "Wavevectors q are in the reciprocal axes of the conventional cell."], "caution": "The crystal's structure or ground state is in some doubt; see the notes after the results.", "values": {"conductivity_W_per_m_K": 9.6, "isotopically_pure_conductivity_W_per_m_K": 9.8, "conductivity_in_100_nm_grains_W_per_m_K": 7.8, "lattice_thermal_diffusivity_mm2_per_s": 3.8, "isochoric_heat_capacity_MJ_per_m3_K": 2.56, "heat_carriers": {"median_free_path_nm": 8.4, "median_speed_km_per_s": 3.3, "median_lifetime_ps": 4.0, "percent_of_heat_capacity_that_carries_half_the_heat": 9.0}, "frequency_below_which_heat_is_carried_cm-1": {"50%": 96, "90%": 268}, "percent_of_heat_by_frequency_cm-1": {"0 to 50": 25, "50 to 100": 26, "100 to 150": 13, "150 to 200": 13, "200 to 250": 11, "250 to 300": 9, "over 300": 4}, "percent_of_heat_by_branch": {"1": 15, "2": 20, "3": 14, "4": 7, "5": 3, "6": 4, "7 to 12": 38}, "modes_that_carry_the_most_heat": [{"branch": 3, "at": "q = (1/15, 0, 0)", "equivalent_wavevectors": 6, "frequency_cm-1": 37, "speed_km_per_s": 5.9, "lifetime_ps": 54, "percent_of_heat": 5.0}, {"branch": 2, "at": "q = (2/15, 1/15, 0)", "equivalent_wavevectors": 24, "frequency_cm-1": 40, "speed_km_per_s": 4.7, "lifetime_ps": 18, "percent_of_heat": 2.9}, {"branch": 3, "at": "q = (1/15, 1/15, 0)", "equivalent_wavevectors": 12, "frequency_cm-1": 43, "speed_km_per_s": 4.8, "lifetime_ps": 26, "percent_of_heat": 2.7}, {"branch": 2, "at": "q = (1/15, 1/15, 0)", "equivalent_wavevectors": 12, "frequency_cm-1": 33, "speed_km_per_s": 3.8, "lifetime_ps": 33, "percent_of_heat": 2.1}, {"branch": 2, "at": "q = (2/15, 1/15, 1/15)", "equivalent_wavevectors": 24, "frequency_cm-1": 44, "speed_km_per_s": 3.7, "lifetime_ps": 15, "percent_of_heat": 1.4}, {"branch": 1, "at": "q = (2/15, 1/15, 1/15)", "equivalent_wavevectors": 24, "frequency_cm-1": 38, "speed_km_per_s": 3.3, "lifetime_ps": 16, "percent_of_heat": 1.2}, {"branch": 2, "at": "q = (1/5, 1/15, 0)", "equivalent_wavevectors": 24, "frequency_cm-1": 46, "speed_km_per_s": 4.3, "lifetime_ps": 9.8, "percent_of_heat": 1.2}, {"branch": 1, "at": "q = (1/5, 2/15, 1/15)", "equivalent_wavevectors": 48, "frequency_cm-1": 50, "speed_km_per_s": 3.5, "lifetime_ps": 7.1, "percent_of_heat": 1.2}], "heat_capacity_weighted_anharmonic_linewidth_percent_of_frequency": 1.4, "cubic_forces_at_classical_thermal_displacements_percent_of_harmonic": 21, "four_phonon_percent_of_heat_carrying_phonons_scattering": 22, "tunnelling_percent_of_conductivity": 2}, "structure": {"cell": {"a": 3.788}, "sites": [["Cu", "3c", 0, 0.5, 0.5], ["N", "1b", 0.5, 0.5, 0.5]], "relaxed_in": "r²SCAN", "starting_structure": "a measured one from the Crystallography Open Database"}, "ground_state": {"method": "r²SCAN", "program": "dft", "energy_above_hull_meV_per_atom": 242, "magnetic_order": "none"}, "notes_on_the_results": {"notes": ["The conductivity would be 66% higher without four-phonon scattering, and 10% lower in the relaxation-time approximation. The rise without four-phonon scattering is more than those collisions' share suggests, partly since it rests on modes with little other scattering, which are sampled coarsely.", "Our own correction for the longest sound waves, which phono3py's mesh samples poorly, gives 5% of the conductivity.", "A separate calculation of its harmonic spectrum, by frozen waves, found no imaginary mode at its own wavevectors.", "The remaining notes are on the crystal's structure and ground state.", "Learned potentials relaxed some other structures of this formula and put them higher, and DFT didn't calculate them, so one may still be lower.", "In r²SCAN, a gap as narrow as this crystal's is often half the real one, or less."]}, "run_times": {"this_property": ["Drawing of randomly displaced supercells: 1 s on 4 vCPUs (Intel Xeon).", "r²SCAN single point, 68 runs: from 8 s (20 atoms, 60 k-points) to 57 s (32 atoms, 96 k-points) on 16 vCPUs (AMD EPYC), summing to 20 min.", "r²SCAN single point, 8 runs (16 atoms): from 14 s (4×4×4 k-mesh) to 23 s (75 k-points) on 4 vCPUs (AMD EPYC), summing to 2.4 min.", "phono3py and FourPhonon, phonon Boltzmann transport with three-phonon scattering and randomly sampled four-phonon processes, after a fit of force constants to given forces (4 atoms, 3,375 three-phonon q-points): 95 s on 16 vCPUs (Intel Xeon).", "Together these used 5.9 vCPU-hours."]}}